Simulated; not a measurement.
{"formula": "C11H20AuClN4O", "space_group": "P-1", "property": "refractive index and optical absorption", "method": {"name": "r²SCAN+rVV10 by independent particles, moved to HSE06's gap, without excitons, local fields, phonons or spin–orbit coupling", "program": "dft", "known_error": "In our tests on three crystals of molecules or rare-gas atoms the refractive index was 6 to 9% too high, partly because their relaxed cells are denser than the measured ones."}, "notes": ["Local fields, which are strong in a molecule or a molecular ion, would lower the index most along its bonds, and can halve the birefringence, though they hardly changed a carbonate's. If p, d or f levels of Au form a band edge, spin–orbit coupling mixes them, which can brighten a weak or forbidden transition, though not one that parity forbids, and can shrink the spread between polarisations.", "The onsets rest on HSE06's gap, which is too narrow in such crystals, and leave out excitons, which lower a real edge and so take back much of that error, or reverse it. In our two tests, that gap lay 0.3 and 0.4 eV above the measured edge of absorption.", "Coordinates of k are in the reciprocal axes of the conventional cell.", "The remaining notes are on the crystal's structure and ground state.", "In a crystal of molecules, the gap in r²SCAN+rVV10 was typically 35 to 45% narrower than by G₀W₀ in our tests."], "caution": "Some of these results are doubtful; see the notes after them.", "structure": {"cell": {"a": 7.303, "b": 9.806, "c": 10.608, "alpha": 112.72, "beta": 90.05, "gamma": 98.42}, "sites": [["N", "2i", 0.1452, 0.2951, 0.1574], ["N", "2i", 0.2073, 0.168, 0.2727], ["N", "2i", 0.2857, 0.8291, 0.6617], ["N", "2i", 0.3412, 0.6999, 0.7762], ["H", "2i", -0.0115, 0.2614, 0.979], ["H", "2i", 0.0631, 0.4828, 0.3205], ["H", "2i", 0.0811, 0.4512, 0.0838], ["H", "2i", 0.1409, 0.3159, 0.4714], ["H", "2i", 0.1405, 0.9667, 0.3037], ["H", "2i", 0.1395, 0.9006, 0.5361], ["H", "2i", 0.1829, 0.0294, 0.7105], ["H", "2i", 0.2263, 0.3261, 0.9793], ["H", "2i", 0.2648, 0.5497, 0.8695], ["H", "2i", 0.3236, 0.1012, 0.4138], ["H", "2i", 0.3288, 0.6725, 0.461], ["H", "2i", 0.342, 0.7409, 0.9822], ["H", "2i", 0.3186, 0.2946, 0.6858], ["H", "2i", 0.3605, -0.0036, 0.239], ["H", "2i", 0.3219, 0.7136, 0.2152], ["H", "2i", 0.3648, 1.0053, 0.5973], ["H", "2i", 0.3973, 0.5032, 0.6109], ["H", "2i", 0.4624, 0.2042, 0.8238], ["H", "2i", 0.4765, 0.5983, 0.113], ["H", "2i", 0.5048, 0.6273, 0.8907], ["Au", "2i", 0.2546, 0.0015, 0.9681], ["C", "2i", 0.1123, 0.3767, 0.2914], ["C", "2i", 0.1083, 0.3361, 0.0431], ["C", "2i", 0.1515, 0.296, 0.3643], ["C", "2i", 0.203, 0.1654, 0.1442], ["C", "2i", 0.2404, 0.9483, 0.624], ["C", "2i", 0.2603, 0.0504, 0.3096], ["C", "2i", 0.2959, 0.834, 0.7908], ["C", "2i", 0.3245, 0.6951, 0.5685], ["C", "2i", 0.36, 0.6133, 0.6411], ["C", "2i", 0.3643, 0.6509, 0.8868], ["C", "2i", 0.4682, 0.7029, 0.2012], ["O", "2i", 0.4534, 0.2965, 0.6769], ["Cl", "2i", 0.04, 0.2953, 0.7038]], "relaxed_in": "r²SCAN+rVV10", "starting_structure": "a measured one from the Crystallography Open Database"}, "values": {"refractive_index_at_long_wavelengths": 1.75, "electronic_permittivity": 3.07, "refractive_index_at_589_nm": 1.79, "refractive_index_at_589_nm_by_polarisation": {"at 29° from a": 1.66, "at 35° from b": 1.83, "at 52° from c": 1.88}, "birefringence_at_long_wavelengths": 0.198, "birefringence_at_589_nm": 0.221, "abbe_number": 24, "onset_of_direct_absorption_at_1_per_μm_eV": 4.1, "onset_above_band_gap_eV": 0.16, "onset_of_direct_absorption_at_10_per_μm_eV": 4.2, "direct_absorption_at_589_nm_per_μm": 0, "efficiency_of_an_ideal_solar_cell_0.5_μm_thick_by_direct_absorption_percent": 0.0}, "ground_state": {"method": "r²SCAN+rVV10", "program": "dft", "energy_above_hull_meV_per_atom": 187, "magnetic_order": "none"}, "notes_on_the_results": {"notes": ["Every transition is moved up by 0.75 eV, which makes the least direct gap 4.01 eV, as in HSE06. The band gap in HSE06 is 3.95 eV, and without phonons nothing is absorbed between the two.", "The transition across r²SCAN+rVV10's least direct gap, at the zone-boundary point k = (0, 0, 0.5), is forbidden or nearly so: its Kane energy 2|p|²/m is under 0.01 eV. The first transition at that point whose mean Kane energy is 1 eV or more lies 0.18 eV higher.", "Some polarisation reaches 1 per μm at 4.05 eV, and at 4.61 eV all of them do, a spread of 0.56 eV. The first polarisation lies at 49° from c and the last at 30° from b, 85° apart.", "Up to 11 eV, the mean ε₂, smoothed by 0.1 eV, has 5 peaks, of which the lowest in energy and the most prominent are 2.0 at 4.4 eV, 3.0 at 6.5 eV, 2.9 at 7.9 eV and 2.3 at 10.0 eV.", "Spin–orbit coupling, which is left out, narrows the least direct gap by 0.07 eV, and may move the onsets by as much."]}, "run_times": {"this_property": ["HSE06 single point with band energies (76 atoms, 8 k-points, bands at 4 k-points): 23 s on 32 vCPUs (AMD EPYC).", "r²SCAN+rVV10 single point with independent-particle optics (76 atoms, 36 k-points, 290 bands, k·p interpolation between the k-points): 1.9 min on 16 vCPUs (Intel Xeon).", "r²SCAN+rVV10 single point with independent-particle optics (76 atoms, 36 k-points, 1 k-point for the optics, 104 empty bands): 73 s on 16 vCPUs (Intel Xeon).", "Together these used 61 vCPU-minutes."]}}